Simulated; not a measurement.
{"formula": "KAl3Si3O10(OH)2", "space_group": "Cc", "property": "spin–orbit splittings at the band edges", "method": {"name": "r²SCAN with spin–orbit coupling", "program": "dft", "known_error": "In our tests on 11 semiconductors with no atom heavier than tellurium, r²SCAN's split-off energies were typically 5% under the measured ones (in Carrier and Wei, arXiv:cond-mat/0403409), while its gaps are usually too narrow, and its spin splittings have had only one test against measurement (Sakano et al., arXiv:1205.3005)."}, "notes": ["The bands, and so the gap, were made self-consistent with spin–orbit coupling, with no atom moved.", "Coordinates of k are in the reciprocal axes of the conventional cell.", "The remaining notes are on the crystal's structure and ground state.", "The gap in r²SCAN is typically 20 to 30% too narrow, by our tests."], "structure": {"cell": {"a": 5.175, "b": 8.994, "c": 20.257, "beta": 96.06}, "sites": [["K", "4a", 0.0009, 0.096, -0.0022], ["Al", "4a", 0.033, 0.4238, 0.1099], ["Al", "4a", 0.2483, 0.4164, 0.7411], ["Al", "4a", 0.2502, 0.0806, 0.7409], ["H", "4a", 0.1026, 0.1335, 0.1653], ["H", "4a", 0.3617, 0.3442, 0.291], ["Si", "4a", 0.0471, 0.2479, 0.608], ["Si", "4a", 0.4446, 0.2585, 0.8774], ["Si", "4a", 0.4582, 0.071, 0.3776], ["O", "4a", 0.0353, 0.4461, 0.1956], ["O", "4a", 0.0395, 0.0613, 0.1948], ["O", "4a", 0.113, 0.4069, 0.5766], ["O", "4a", 0.1229, 0.2489, 0.6898], ["O", "4a", 0.2193, 0.1231, 0.5757], ["O", "4a", 0.2278, 0.1725, 0.4024], ["O", "4a", 0.2293, 0.3563, 0.9114], ["O", "4a", 0.239, 0.281, 0.0913], ["O", "4a", 0.3835, 0.2519, 0.798], ["O", "4a", 0.4387, 0.0934, 0.9102], ["O", "4a", 0.4549, 0.0623, 0.2987], ["O", "4a", 0.4571, 0.4366, 0.2934]], "relaxed_in": "r²SCAN", "starting_structure": "a calculated one from the Materials Project"}, "values": {"r²SCAN_gap_without_the_coupling_eV": 5.58, "r²SCAN_gap_with_the_coupling_eV": 5.58, "valence_top_at": "zone-boundary point k = (0, 1, 0)", "conduction_bottom_at": "Γ", "valence_spin_splitting_meV": 0, "valence_spin_splitting_coefficient_α_eV_Å": "under 0.05", "conduction_spin_splitting_meV": 0, "conduction_spin_splitting_coefficient_α_eV_Å": "under 0.05"}, "ground_state": {"method": "r²SCAN", "program": "dft", "energy_above_hull_meV_per_atom": 8, "magnetic_order": "none"}, "notes_on_the_results": {"notes": ["Without the coupling, neither edge is a threefold level that lies clear of the other bands, so no split-off energy is given.", "Spins at the valence edge: the band's two branches lie within 1 meV of each other. Near the zone-boundary point k = (0, 1, 0) they have no splitting that is linear in k, or one with a coefficient under 0.05 eV Å. The fit gives about 0.005, which is too small to be resolved here.", "Spins at the conduction edge: the band's two branches lie within 1 meV of each other. Near Γ they have no splitting that is linear in k, or one with a coefficient under 0.05 eV Å."]}, "run_times": {"this_property": ["r²SCAN+SOC single point with band energies (42 atoms, 24 k-points, with a search for the band edges over many further k-points): 2.3 min on 16 vCPUs (Intel Xeon)."]}}